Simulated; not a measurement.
{"series": "Wet etching by HF, with 6 further water molecules: SiF₃ bound to another Si through O", "what_changes": "the group that leaves", "about": "These values are gathered from the members' own records, and the series may have further members that aren't given here. A pair of members is compared in the methods that have both. The methods disagree on it if two put it in opposite orders, each by more than any stated margin, and it's otherwise too close to tell if one is within that margin. Signs are counted likewise. A percentage is null where the mean size is within the margin. Agreement between methods doesn't show that they're right.", "quantities": [{"quantity": "the free-energy barrier at 25 °C, in kJ/mol, as the largest rise from the separate reactants, their complex or an intermediate", "methods_and_checks": ["Each cluster is a free molecule, whose name gives the bond that breaks after a dash, or as atoms 1 and 2 of its SMILES, and one step's rate isn't a film's etch rate. The functionals' values are def2-TZVPD single points by PySCF 2.15.1, in SMD water unless another continuum is named, on B3LYP-D4's structures, which a learned potential proposed, and with B3LYP-D4's vibrations. Any CCSD(T) is Psi4 1.11's DLPNO, with MP2's correction to the basis limit and ωB97M-V's solvation. The separate reactants are the cluster alone, and the etchant with its waters, each at 1 mol/L but for water, which is pure. Every method's barrier is along the path whose top is the lowest found by ωB97M-V, though it may start from a minimum beside that path, and every method's highest free energy is on that same path, which needn't be the lowest by the other methods. These calculations missed their check against measurements. ωB97M-V's barriers are 13 kJ/mol (17%) off on average for molecules in water, and order 49 of 53 clearly different pairs rightly, but its differences are about as far off as the measured ones are large. Against films' etch rates it's 27 kJ/mol (30%) off for Si, Ge and their compounds, and 44 (54%) too low for metals' oxides. It orders only 24 of 35 clear pairs of films rightly, and wrongly makes nitride faster than silica in dilute HF, and Ge slower than Si in H₂O₂."], "members": [{"member": "SiF₃–OSiH₃", "note": "Associative. Its record lists a doubt.", "ωB97M-V": 31.9, "PBE0-D3(BJ)": 34.6, "r²SCAN-D4": 26.3, "LC-ωPBE-D3(BJ)": 34.1, "ωB97M-V in C-PCM": 47.8}, {"member": "SiF₃–OSi(OH)₃", "note": "Associative.", "ωB97M-V": 25.2, "PBE0-D3(BJ)": 33.1, "r²SCAN-D4": 28.4, "LC-ωPBE-D3(BJ)": 29.7, "ωB97M-V in C-PCM": 36.4}], "agreement": {"margin": 4.0, "all methods": {"on_each_member's_sign": {"agree": 2, "disagree": 0}, "on_each_pair's_order": {"agree": 0, "disagree": 0, "too_close_to_tell": 1}}, "PBE0-D3(BJ) against ωB97M-V": {"on_each_member's_sign": {"agree": 2, "disagree": 0}, "on_each_pair's_order": {"agree": 0, "disagree": 0, "too_close_to_tell": 1}, "mean_difference": 5.3, "mean_absolute_difference_as_percent_of_the_mean_size": 18.6, "mean_absolute_difference_in_changes_between_members_as_percent_of_their_mean_size": 77.6}, "r²SCAN-D4 against ωB97M-V": {"on_each_member's_sign": {"agree": 2, "disagree": 0}, "on_each_pair's_order": {"agree": 0, "disagree": 0, "too_close_to_tell": 1}, "mean_difference": -1.2, "mean_absolute_difference_as_percent_of_the_mean_size": 15.4, "mean_absolute_difference_in_changes_between_members_as_percent_of_their_mean_size": 131.3}, "LC-ωPBE-D3(BJ) against ωB97M-V": {"on_each_member's_sign": {"agree": 2, "disagree": 0}, "on_each_pair's_order": {"agree": 1, "disagree": 0}, "mean_difference": 3.35, "mean_absolute_difference_as_percent_of_the_mean_size": 11.7, "mean_absolute_difference_in_changes_between_members_as_percent_of_their_mean_size": 34.3}, "ωB97M-V in C-PCM against ωB97M-V": {"on_each_member's_sign": {"agree": 2, "disagree": 0}, "on_each_pair's_order": {"agree": 1, "disagree": 0}, "mean_difference": 13.5, "mean_absolute_difference_as_percent_of_the_mean_size": 47.5, "mean_absolute_difference_in_changes_between_members_as_percent_of_their_mean_size": 70.1}}}, {"quantity": "the path's highest free energy above the separate reactants at 25 °C, in kJ/mol", "methods_and_checks": ["Each cluster is a free molecule, whose name gives the bond that breaks after a dash, or as atoms 1 and 2 of its SMILES, and one step's rate isn't a film's etch rate. The functionals' values are def2-TZVPD single points by PySCF 2.15.1, in SMD water unless another continuum is named, on B3LYP-D4's structures, which a learned potential proposed, and with B3LYP-D4's vibrations. Any CCSD(T) is Psi4 1.11's DLPNO, with MP2's correction to the basis limit and ωB97M-V's solvation. The separate reactants are the cluster alone, and the etchant with its waters, each at 1 mol/L but for water, which is pure. Every method's barrier is along the path whose top is the lowest found by ωB97M-V, though it may start from a minimum beside that path, and every method's highest free energy is on that same path, which needn't be the lowest by the other methods. These calculations missed their check against measurements. ωB97M-V's barriers are 13 kJ/mol (17%) off on average for molecules in water, and order 49 of 53 clearly different pairs rightly, but its differences are about as far off as the measured ones are large. Against films' etch rates it's 27 kJ/mol (30%) off for Si, Ge and their compounds, and 44 (54%) too low for metals' oxides. It orders only 24 of 35 clear pairs of films rightly, and wrongly makes nitride faster than silica in dilute HF, and Ge slower than Si in H₂O₂."], "members": [{"member": "SiF₃–OSiH₃", "ωB97M-V": 31.9, "PBE0-D3(BJ)": 34.6, "r²SCAN-D4": 26.3, "LC-ωPBE-D3(BJ)": 34.1, "ωB97M-V in C-PCM": 47.8}, {"member": "SiF₃–OSi(OH)₃", "ωB97M-V": 23.5, "PBE0-D3(BJ)": 26.2, "r²SCAN-D4": 14.5, "LC-ωPBE-D3(BJ)": 29.7, "ωB97M-V in C-PCM": 36.4}], "agreement": {"margin": 4.0, "all methods": {"on_each_member's_sign": {"agree": 2, "disagree": 0}, "on_each_pair's_order": {"agree": 1, "disagree": 0}}, "PBE0-D3(BJ) against ωB97M-V": {"on_each_member's_sign": {"agree": 2, "disagree": 0}, "on_each_pair's_order": {"agree": 1, "disagree": 0}, "mean_difference": 2.7, "mean_absolute_difference_as_percent_of_the_mean_size": 9.7, "mean_absolute_difference_in_changes_between_members_as_percent_of_their_mean_size": 0.0}, "r²SCAN-D4 against ωB97M-V": {"on_each_member's_sign": {"agree": 2, "disagree": 0}, "on_each_pair's_order": {"agree": 1, "disagree": 0}, "mean_difference": -7.3, "mean_absolute_difference_as_percent_of_the_mean_size": 26.4, "mean_absolute_difference_in_changes_between_members_as_percent_of_their_mean_size": 40.5}, "LC-ωPBE-D3(BJ) against ωB97M-V": {"on_each_member's_sign": {"agree": 2, "disagree": 0}, "on_each_pair's_order": {"agree": 1, "disagree": 0}, "mean_difference": 4.2, "mean_absolute_difference_as_percent_of_the_mean_size": 15.2, "mean_absolute_difference_in_changes_between_members_as_percent_of_their_mean_size": 47.6}, "ωB97M-V in C-PCM against ωB97M-V": {"on_each_member's_sign": {"agree": 2, "disagree": 0}, "on_each_pair's_order": {"agree": 1, "disagree": 0}, "mean_difference": 14.4, "mean_absolute_difference_as_percent_of_the_mean_size": 52.0, "mean_absolute_difference_in_changes_between_members_as_percent_of_their_mean_size": 35.7}}}, {"quantity": "the free energy of the whole reaction with the neutral reagent, between separate molecules with no explicit water at 25 °C, in kJ/mol", "methods_and_checks": ["Each cluster is a free molecule, whose name gives the bond that breaks after a dash, or as atoms 1 and 2 of its SMILES, and one step's rate isn't a film's etch rate. The functionals' values are def2-TZVPD single points by PySCF 2.15.1, in SMD water unless another continuum is named, on B3LYP-D4's structures, which a learned potential proposed, and with B3LYP-D4's vibrations. Any CCSD(T) is Psi4 1.11's DLPNO, with MP2's correction to the basis limit and ωB97M-V's solvation. The separate reactants are the cluster alone, and the etchant with its waters, each at 1 mol/L but for water, which is pure.", "Against eight measured equilibria, ωB97M-V's net reactions are 28 kJ/mol (109%) too favourable for the four in which HF replaces a borate's OH, and 6 (47%) off on average for the rest.", "Against the NBS tables (Wagman et al., J. Phys. Chem. Ref. Data 11, Suppl. 2, 1982), ωB97M-V in SMD hydrates a lone HF 14 kJ/mol (43%) too weakly, and a water 4 kJ/mol (16%) too strongly, which by itself makes the side with HF too high."], "members": [{"member": "SiF₃–OSiH₃", "ωB97M-V": -10.3, "PBE0-D3(BJ)": -9.0, "r²SCAN-D4": -14.7, "LC-ωPBE-D3(BJ)": -5.9, "CCSD(T)": -10.4, "ωB97M-V in C-PCM": -7.1}, {"member": "SiF₃–OSi(OH)₃", "ωB97M-V": -12.5, "PBE0-D3(BJ)": -11.0, "r²SCAN-D4": -15.7, "LC-ωPBE-D3(BJ)": -8.5, "CCSD(T)": -12.9, "ωB97M-V in C-PCM": -8.7}], "agreement": {"margin": 4.0, "all methods": {"on_each_member's_sign": {"agree": 2, "disagree": 0}, "on_each_pair's_order": {"agree": 0, "disagree": 0, "too_close_to_tell": 1}}, "PBE0-D3(BJ) against ωB97M-V": {"on_each_member's_sign": {"agree": 2, "disagree": 0}, "on_each_pair's_order": {"agree": 0, "disagree": 0, "too_close_to_tell": 1}, "mean_difference": 1.4, "mean_absolute_difference_as_percent_of_the_mean_size": 12.3, "mean_absolute_difference_in_changes_between_members_as_percent_of_their_mean_size": null}, "r²SCAN-D4 against ωB97M-V": {"on_each_member's_sign": {"agree": 2, "disagree": 0}, "on_each_pair's_order": {"agree": 0, "disagree": 0, "too_close_to_tell": 1}, "mean_difference": -3.8, "mean_absolute_difference_as_percent_of_the_mean_size": 33.3, "mean_absolute_difference_in_changes_between_members_as_percent_of_their_mean_size": null}, "LC-ωPBE-D3(BJ) against ωB97M-V": {"on_each_member's_sign": {"agree": 2, "disagree": 0}, "on_each_pair's_order": {"agree": 0, "disagree": 0, "too_close_to_tell": 1}, "mean_difference": 4.2, "mean_absolute_difference_as_percent_of_the_mean_size": 36.8, "mean_absolute_difference_in_changes_between_members_as_percent_of_their_mean_size": null}, "CCSD(T) against ωB97M-V": {"on_each_member's_sign": {"agree": 2, "disagree": 0}, "on_each_pair's_order": {"agree": 0, "disagree": 0, "too_close_to_tell": 1}, "mean_difference": -0.25, "mean_absolute_difference_as_percent_of_the_mean_size": 2.2, "mean_absolute_difference_in_changes_between_members_as_percent_of_their_mean_size": null}, "ωB97M-V in C-PCM against ωB97M-V": {"on_each_member's_sign": {"agree": 2, "disagree": 0}, "on_each_pair's_order": {"agree": 0, "disagree": 0, "too_close_to_tell": 1}, "mean_difference": 3.5, "mean_absolute_difference_as_percent_of_the_mean_size": 30.7, "mean_absolute_difference_in_changes_between_members_as_percent_of_their_mean_size": null}}}]}